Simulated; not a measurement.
{"subject": "AlSb with Zn on 1.56% of the Al sites (2.7×10²⁰ cm⁻³)", "series": ["Dopants on 1.56% of the Al sites of AlSb (2.7×10²⁰ cm⁻³)", "Zn on Al in AlSb"], "host": {"name": "AlSb", "space_group": "F-43m", "conventional_vectors_ang": {"a": [6.158, 0.0, 0.0], "b": [0.0, 0.0, 6.158], "c": [0.0, -6.158, 0.0]}, "about": "Its lattice was relaxed beforehand in our DFT code, with r²SCAN+rVV10.", "conduction_edge_at": "0.88 of the way from Γ to X", "valence_edge_at": "Γ"}, "cell": {"about": "One neutral dopant in a periodic cell with the undoped lattice, so the dopants form an ordered array, all of them substitutional, with no pairs, clusters or compensating defects. It doesn't show whether so much can be dissolved, or how much of it would be active in a real sample. In particular, one neutral dopant can't form a negative DX centre by taking another's electron.", "formula": "Al63Sb64Zn", "nearest_dopants_apart_ang": 17.4, "vectors_ang": [[0.0, 12.316, 12.316], [12.316, 0.0, 12.316], [12.316, 12.316, 0.0]]}, "structure": {"method": "r²SCAN in VASP 6.6.1 (our patched build), on a k-mesh of 3×3×3, through Γ, with our own optimiser. PBEsol first relaxed 6 starts with no symmetry in a cell of 64 atoms: the dopant on its site, with its neighbours moved out or in, with a bond broken in either of two ways, and shaken. r²SCAN then relaxed the lowest few there, each with the symmetry that it nearly had, and the best once more with no symmetry and a bond stretched. The lowest, and up to three others that might be lower at this concentration, were then relaxed in this cell. A form with less symmetry is taken only if it's lower by about 0.03 eV. In r²SCAN, a dopant whose valence differs from the replaced atom's began with a moment, and unless one is given lost it, or was lower without it. A hybrid's own relaxation, which wasn't run, might trap a carrier that this leaves free.", "site": "Al site, beside 4 Sb", "point_group": "-43m", "keeps_the_site's_symmetry": true, "dopant's_move_ang": 0.0, "bonds_ang": ["Sb 2.625", "Sb 2.625", "Sb 2.625", "Sb 2.625"], "the_replaced_atom's_bonds_ang": ["Sb 2.667", "Sb 2.667", "Sb 2.667", "Sb 2.667"], "atoms_near_the_dopant_ang": ["Zn 0.000 0.000 0.000", "Sb 1.516 -1.516 -1.516", "Sb 1.516 1.516 1.516", "Sb -1.516 -1.516 1.516", "Sb -1.516 1.516 -1.516"]}, "lattice_strain": {"method": "r²SCAN in VASP 6.6.1 (our patched build): the doped cell's stress, less the undoped cell's and corrected for the plane waves' cutoff and the forces left on its atoms, over the host's stiffness. This is the strain that would free the cell, to first order, averaged over the dopant's orientations. It includes the free carriers' own effect. The bands below are at the undoped lattice, and the gap's further change is the undoped host's under this strain, in r²SCAN.", "known_error": "Against measured lattices, for 17 dopants in Si, Ge, diamond, GaAs, GaSb and two oxides, the median error in the strain over the dopants' density was 0.25 Å³, or 9%, with every sign right, which passed our check. In those oxides, Nb's in SrTiO₃ was 1% too large, and Sn's in In₂O₃ 37% too small. It has no layered host.", "mean_linear_strain_percent": -0.03, "linear_strain_over_the_dopants'_density_ang3": -1.11, "gap's_further_change_eV": -0.001}, "bands": {"method": "Each method is a self-consistent run in VASP 6.6.1 (our patched build) on the structure above, with a Gaussian smearing of 0.08 eV and no spin–orbit coupling. Our own script unfolds its orbitals by projecting them on the host's Bloch states. A doped cell's band edge is where most of the weight of the host's edge state has gone, so the dopant's own states may lie in the gap beyond it. Where the dopant splits degenerate states, an edge or valley is the mean of those that fold onto one k-point of the cell. Changes are from the same cell with no dopant, and an edge's own shift is against the mean potential at the cores of the host's atoms beyond the dopant's neighbours. A share on an atom is that of the weight within all the atoms' spheres. Carriers count as free where over half of their orbital (or 35%, if that gives a whole number of them) lies on the host's few states nearest the edge, or nearly all on its nearest dozen, and the edge itself holds some. Two filled orbitals that share one such state evenly count as one. The plane waves reach 430 eV, with the PAW files Al_GW, Sb_GW and Zn_GW. The undoped host's Fermi surface for that many carriers comes from fine k-meshes of its primitive cell, in the same method, at 0 K, and gives the rigid bands' values. The unfolded band's shift and slope at 4 pairs of k-points then give the values with the dopant, and those with the same carriers in a uniform background in its place. Those points lie away from the array's Bragg planes, on HSE06's surface for the nearest of 0.5, 1, 2 or 3 carriers in the cell. An ordered array also slows an orbital just by mixing in the host's states that it folds nearby, as a random alloy wouldn't. So the slope is divided by that which the same mixture of up to 14 of the nearest would have in the rigid bands. The Fermi level and the edges keep the array's repulsion between those states, except among nearly level ones, whose mean is taken. The optical mass is ne²/ε₀ωp², with ωp unscreened, so a measured plasma edge lies lower by about √ε∞. It has no enhancement by phonons. None of these functionals has the carriers' dynamical screening, which narrows a real doped crystal's gap, and only the hybrid has part of their exchange. The array folds host states near the valence edge onto each other, and the dopant's self-consistent potential mixes them. The scattering potential is the root-mean-square matrix element between those that first become nearly level, about 0.16 eV from the edge and 0.44 Å⁻¹ apart, times the cell's volume. Where a second band is nearly level at the same wavevector, the mean includes the element with it too, which may be zero by symmetry. In the Born approximation the rate of scattering between them goes as its square. It isn't a mobility, and says nothing of scattering between other states. It's left out where the dopant mixes them strongly with further levels.", "known_error": "The masses missed our check against measured plasma energies: for 10 pairs of host and dopant, HSE06's median error was 32%, and the meta-GGAs' 19 to 34%. In HSE06, Mo in In₂O₃ got no mass, and counts as a miss. P in Ge was within 1%, Sn in In₂O₃ about 10% too light, C in GaAs 45% too heavy, and Nb in SrTiO₃ 65% too light. Two labs' masses for Al in ZnO themselves differ by a factor of 1.8. The rise of the absorption edge, or of the Fermi level over the valence edge, missed our check: for 10 donors in oxides and GaN, HSE06's was always above the measured one, by a median of 0.24 eV, or 82%, and the meta-GGAs' by 0.23 to 0.29 eV. It had the right order in 39 of the 41 pairs of one lab's samples that differ by over 0.05 eV. The gap's narrowing by carriers missed our check: for Si in β-Ga₂O₃ and Zn in GaAs, HSE06 gave only about 12% of that inferred from measurements, and the meta-GGAs about 5%. In our tests on F in ZnO and Al in Si, a cutoff of 620 eV with finer grids moved the meta-GGAs' change of gap, Fermi level and mass by at most 1%. For Al in 54 atoms of Si, a finer k-mesh moved HSE06's by 3%, 1% and under 1%. The array's shape matters. For 147 dopants in two shapes of cell, scaled to one concentration, r²SCAN's change of gap differed by a median of 0.012 eV (28% of it), and for one in ten by over 0.04 eV, or more than its own size. Between two shapes of cell, for 120 donors and acceptors in r²SCAN, the dopant's effect on the Fermi level differed by a median of 0.006 eV (2% of its depth), and for one in ten by over 0.04 eV (9%). Its effect on the mass differed by under 4% of the mass for nine in ten.", "r²SCAN, a meta-GGA": {"k_mesh": "5×5×5, through Γ", "spin": "It was run without spin.", "outcome": "Each dopant gives 1 free hole to the host's valence band, or 2.7×10²⁰ cm⁻³.", "undoped_gap_eV": 1.469, "gap_change_eV": -0.032, "conduction_edge": {"shift_eV": 0.025, "weight_kept_percent": 99, "on_the_dopant_percent": 0.4}, "valence_edge": {"shift_eV": 0.057, "weight_kept_percent": 95, "on_the_dopant_percent": 1.2}, "next_valleys": [{"band": "conduction", "at": "L", "from_the_edge_when_undoped_eV": 0.229, "change_eV": -0.005}, {"band": "conduction", "at": "Γ", "from_the_edge_when_undoped_eV": 0.626, "change_eV": -0.005}], "free_holes": {"with_the_dopant": {"fermi_level_below_the_valence_edge_eV": 0.109, "fermi_level_below_the_conduction_edge_eV": 1.546, "optical_mass_in_electron_masses": 0.401, "unscreened_plasma_energy_eV": 0.959}, "undoped_in_a_uniform_background": {"gap_change_eV": 0.009, "fermi_level_below_the_valence_edge_eV": 0.11, "optical_mass_in_electron_masses": 0.391, "unscreened_plasma_energy_eV": 0.972}, "undoped_with_rigid_bands": {"fermi_level_below_the_valence_edge_eV": 0.11, "optical_mass_in_electron_masses": 0.39, "unscreened_plasma_energy_eV": 0.973, "states_at_the_fermi_level_per_eV_cm3": 3.7e+21}, "rigid_bands'_change_with_spin_orbit_coupling": {"fermi_level's_depth_eV": 0.101, "optical_mass_percent": 20}}, "band_at_the_fermi_surface": {"slope_over_the_undoped_band's": 0.97, "at_each_pair_of_k_points": [0.97, 0.97, 0.97, 0.97], "with_only_the_seven_nearest_put_down_to_the_array": 0.97, "with_the_array's_own_slowing": 0.93, "weight_kept_percent": 92, "on_the_dopant_percent": 1.4, "mostly_in_its_shell": "p", "on_the_replaced_atom_when_undoped_percent": 0.2}, "scattering_potential_for_holes_eV_ang3": 55.0}, "TASK, a meta-GGA made for band gaps": {"k_mesh": "5×5×5, through Γ", "spin": "It was run without spin.", "outcome": "Each dopant gives 1 free hole to the host's valence band, or 2.7×10²⁰ cm⁻³.", "undoped_gap_eV": 2.083, "gap_change_eV": -0.039, "conduction_edge": {"shift_eV": 0.027, "weight_kept_percent": 99, "on_the_dopant_percent": 0.4}, "valence_edge": {"shift_eV": 0.066, "weight_kept_percent": 94, "on_the_dopant_percent": 1.3}, "next_valleys": [{"band": "conduction", "at": "L", "from_the_edge_when_undoped_eV": 0.373, "change_eV": -0.008}, {"band": "conduction", "at": "Γ", "from_the_edge_when_undoped_eV": 0.956, "change_eV": -0.009}], "free_holes": {"with_the_dopant": {"fermi_level_below_the_valence_edge_eV": 0.112, "fermi_level_below_the_conduction_edge_eV": 2.155, "optical_mass_in_electron_masses": 0.399, "unscreened_plasma_energy_eV": 0.962}, "undoped_in_a_uniform_background": {"gap_change_eV": 0.01, "fermi_level_below_the_valence_edge_eV": 0.115, "optical_mass_in_electron_masses": 0.385, "unscreened_plasma_energy_eV": 0.979}, "undoped_with_rigid_bands": {"fermi_level_below_the_valence_edge_eV": 0.115, "optical_mass_in_electron_masses": 0.385, "unscreened_plasma_energy_eV": 0.979, "states_at_the_fermi_level_per_eV_cm3": 3.5e+21}}, "band_at_the_fermi_surface": {"slope_over_the_undoped_band's": 0.96, "at_each_pair_of_k_points": [0.97, 0.96, 0.96, 0.97], "with_only_the_seven_nearest_put_down_to_the_array": 0.96, "with_the_array's_own_slowing": 0.92, "weight_kept_percent": 91, "on_the_dopant_percent": 1.6, "mostly_in_its_shell": "p", "on_the_replaced_atom_when_undoped_percent": 0.2}, "scattering_potential_for_holes_eV_ang3": 57.0}, "LAK, a meta-GGA made for gaps and bonding": {"k_mesh": "5×5×5, through Γ", "spin": "It was run without spin.", "outcome": "Each dopant gives 1 free hole to the host's valence band, or 2.7×10²⁰ cm⁻³.", "undoped_gap_eV": 1.644, "gap_change_eV": -0.037, "conduction_edge": {"shift_eV": 0.025, "weight_kept_percent": 99, "on_the_dopant_percent": 0.4}, "valence_edge": {"shift_eV": 0.063, "weight_kept_percent": 94, "on_the_dopant_percent": 1.4}, "next_valleys": [{"band": "conduction", "at": "L", "from_the_edge_when_undoped_eV": 0.216, "change_eV": -0.005}, {"band": "conduction", "at": "Γ", "from_the_edge_when_undoped_eV": 0.706, "change_eV": -0.006}], "free_holes": {"with_the_dopant": {"fermi_level_below_the_valence_edge_eV": 0.112, "fermi_level_below_the_conduction_edge_eV": 1.719, "optical_mass_in_electron_masses": 0.41, "unscreened_plasma_energy_eV": 0.949}, "undoped_in_a_uniform_background": {"gap_change_eV": 0.007, "fermi_level_below_the_valence_edge_eV": 0.115, "optical_mass_in_electron_masses": 0.396, "unscreened_plasma_energy_eV": 0.966}, "undoped_with_rigid_bands": {"fermi_level_below_the_valence_edge_eV": 0.115, "optical_mass_in_electron_masses": 0.395, "unscreened_plasma_energy_eV": 0.966, "states_at_the_fermi_level_per_eV_cm3": 3.6e+21}}, "band_at_the_fermi_surface": {"slope_over_the_undoped_band's": 0.96, "at_each_pair_of_k_points": [0.97, 0.96, 0.96, 0.97], "with_only_the_seven_nearest_put_down_to_the_array": 0.96, "with_the_array's_own_slowing": 0.92, "weight_kept_percent": 91, "on_the_dopant_percent": 1.7, "mostly_in_its_shell": "p", "on_the_replaced_atom_when_undoped_percent": 0.2}, "scattering_potential_for_holes_eV_ang3": 58.0}, "no_result": {"HSE06": "It wasn't run in this cell."}, "agreement": "The methods agree on the number of free carriers. At the undoped lattice the gap narrows in r²SCAN, TASK and LAK. Against the rigid bands', the optical mass changes by no more than 8% in r²SCAN, TASK and LAK."}, "run_times": ["PBEsol relaxation of a doped cell in VASP, 6 runs (64 atoms): 237 to 568 s each on 8 vCPUs (AMD EPYC, Intel Xeon).", "r²SCAN relaxation of a doped cell in VASP, 3 runs (64 to 128 atoms): 355 to 1,852 s each on 32 vCPUs (AMD EPYC, Intel Xeon).", "r²SCAN bands of the doped cell in VASP (128 atoms): 4,014 s on 32 vCPUs (AMD EPYC).", "r²SCAN stress of the doped cell in VASP (128 atoms): 3,264 s on 32 vCPUs (AMD EPYC).", "r²SCAN stress of the undoped cell in VASP (128 atoms): 3,991 s on 32 vCPUs (AMD EPYC).", "r²SCAN bands of the undoped cell in VASP (128 atoms): 4,059 s on 32 vCPUs (Intel Xeon).", "r²SCAN bands of the undoped cell with carriers in a uniform background in VASP (128 atoms): 3,589 s on 32 vCPUs (AMD EPYC).", "TASK bands of the doped cell in VASP (128 atoms): 6,319 s on 32 vCPUs (AMD EPYC).", "TASK bands of the undoped cell in VASP (128 atoms): 5,521 s on 32 vCPUs (AMD EPYC).", "TASK bands of the undoped cell with carriers in a uniform background in VASP (128 atoms): 2,910 s on 32 vCPUs (AMD EPYC).", "LAK bands of the doped cell in VASP (128 atoms): 2,693 s on 32 vCPUs (AMD EPYC).", "LAK bands of the undoped cell in VASP (128 atoms): 4,993 s on 32 vCPUs (AMD EPYC).", "LAK bands of the undoped cell with carriers in a uniform background in VASP (128 atoms): 5,617 s on 32 vCPUs (AMD EPYC)."]}